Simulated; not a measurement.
{"formula": "TlGaS2", "space_group": "C2/c", "property": "Bader charges", "method": {"name": "r²SCAN+rVV10, with Bader's analysis of the density", "program": "our DFT code", "known_error": "In our tests on over 100 crystals, our DFT code's and VASP's mean charges of an element differed by 0.01 e in the median, and by about 0.3 e at most, in perchlorates, where our DFT code's match a calculation with all the electrons."}, "notes": ["A Bader charge is not an oxidation state: in a salt it's usually smaller, and in an alloy it also counts how the atoms share the space.", "Our own script averages the atoms' charges, and gives any maximum of the density on a bond between two like atoms of a non-metal or metalloid to those atoms.", "The values leave out spin–orbit coupling.", "The remaining notes are on the crystal's structure and ground state.", "The gap in r²SCAN+rVV10 is typically 20 to 30% too narrow, by our tests.", "With spin–orbit coupling a gap in r²SCAN+rVV10 is usually too narrow, so it needn't be nearer the real one than the gap without."], "caution": "The crystal's structure or ground state is in some doubt; see the notes after the results.", "structure": {"cell": {"a": 10.28, "b": 10.277, "c": 15.132, "beta": 99.93}, "sites": [["Tl", "8f", 0.0369, 0.1885, 0.3901], ["Tl", "8f", 0.2157, 0.439, 0.1146], ["Ga", "8f", 0.102, 0.1883, 0.6631], ["Ga", "8f", 0.1456, 0.4357, 0.838], ["S", "4e", 0, 0.4313, 0.25], ["S", "4e", 0, 0.9453, 0.25], ["S", "8f", 0.0443, 0.3123, 0.9306], ["S", "8f", 0.2057, 0.0633, 0.5722], ["S", "8f", 0.2427, 0.1885, 0.2487]], "relaxed_in": "r²SCAN+rVV10", "starting_structure": "a calculated one from the Materials Project"}, "values": {"mean_charges_e": {"Tl": 0.66, "Ga": 1.3, "S": -0.98}, "mean_basin_volumes_Å3": {"Tl": 29.4, "Ga": 12.2, "S": 28.4}}, "ground_state": {"method": "r²SCAN+rVV10", "program": "our DFT code", "energy_above_hull_meV_per_atom": 0, "magnetic_order": "none"}, "notes_on_the_results": {"notes": ["The remaining notes are on the crystal's structure and ground state.", "Learned potentials relaxed some other structures of this formula and put them higher, and DFT didn't calculate them, so one may still be lower.", "The ground state's band edges weren't searched for again with spin–orbit coupling, so its gap with that may be too wide."]}, "run_times": {"this_property": ["Our DFT code, r²SCAN+rVV10 single point with Bader charges (32 atoms, 48 k-points): 33 s on 16 vCPUs (AMD EPYC)."]}}